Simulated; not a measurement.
{"fragment": "C2", "formula": "C2", "face": "C54-TiSi₂(111)", "about": "Part of a network of reactions for the thermal atomic layer deposition of TiSi2 on itself. The slab was cut from the crystal at rev-vdW-DF2's lattice (a = 4.805, b = 8.267, c = 8.541 Å), and is 6.9 Å thick, with its lowest 42% of atoms held and Si outermost. In rev-vdW-DF2 it had the lowest surface energy of 26 endings of 9 low-index faces that aren't polar, each in its smallest cell, at chemical potentials midway between those of the film's equilibria with its two neighbouring solids. In rev-vdW-DF2's tests of this slab with Cl, CO and an adatom, a finer k-mesh than the energies' moved an energy of adsorption by up to 0.01 eV (1.1%), a wider cell (where the site was the same) by 0.006 eV (0.5%), and more held layers by 0.04 eV (3.5%), where the percentages are of those energies' mean size. The film is taken to be this form of the crystal, though it may grow in another, or be amorphous.", "method": "Plane-wave PAW DFT. rev-vdW-DF2 made the structures and vibrations, from starts that learned potentials proposed, and r²SCAN+rVV10, optB88-vdW and RPBE are single points on those structures. optB88-vdW is close kin to rev-vdW-DF2, so their agreement shows little, and RPBE has no dispersion, so it binds large fragments too weakly. A star marks what is adsorbed. Each fragment is alone in its cell on a clean face, where a film that grows is crowded and rough. Energies are electronic, with no zero-point energy unless they say so. The slab is Ti24Si48, with its lowest 30 atoms held, in a cell of 1.36 nm² by 20 Å, with a dipole correction. Its k-mesh is 2×2 shifted for structures and 3×3 for energies, which are extrapolated from a Gaussian smearing of 0.2 eV. Each energy had a search for lower electronic states. rev-vdW-DF2's also tested for a magnet, and the other methods have spin only where it found one. Free molecules and solids were relaxed in rev-vdW-DF2 too, in cells and meshes of their own, and each method has one cutoff for them and the slab. Atoms count as bonded within 1.22 times the sum of their covalent radii plus 0.1 Å, and hollows of different stacking aren't told apart. Wavenumbers are with the slab held still, so by the reduced mass the stretch of a bond to one of its atoms is too low, by up to about half where that atom is much the lighter.", "search": "The learned potential PET-MAD relaxed 40 starts, which were made by docking it at random sites. It then tried 16 changes to the lowest. Another learned potential relaxed 48 more starts. DFT relaxed 5 of the proposed structures.", "known_errors": ["Against 9 binding energies of H, O and small molecules on Ru, Rh and Ir, derived from measurements, the mean absolute error was 0.33 eV (29% of the mean size) in rev-vdW-DF2, 0.49 (43%) in r²SCAN+rVV10, 0.33 (29%) in optB88-vdW and 0.29 (25%) in RPBE. In rev-vdW-DF2, all of them were too strong. RPBE's error is mostly that of NH₃ and two alkanes, which it binds too weakly or not at all. In rev-vdW-DF2, 7 differences between them of over 0.2 eV (0.61 on average) were 25% off, and 100% had the right sign. So rev-vdW-DF2 missed our pass mark (0.2 eV and 25%, with differences under 50% off and 85% right in sign). Trends between faces are barely tested. No measured case had a halogen, a precursor or a large ligand, or was on Mo or a compound.", "No measured case had B, Si, P, a bare cluster or a C–C scission, and the error in an energy of formation grows with each atom.", "A random 75 early fragments were searched again, about three times as hard and from another seed. In rev-vdW-DF2 that found a state over 0.1 eV lower (3% of a mean formation energy) in 6 of them, by at most 0.8 eV. The larger ones among them had had about 50 to 65 starts on PET-MAD, where later ones have 112."], "formation_energy_eV": {"reaction": "2 CH4(g) → C2* + 4 H2(g)", "rev-vdW-DF2": 3.54, "r²SCAN+rVV10": 4.09, "optB88-vdW": 3.59, "RPBE": 4.28, "range": "0.74 eV, 19% of their mean size (0.55 eV without RPBE)", "signs": "agree"}, "formation_energy_per_atom_eV": {"rev-vdW-DF2": 1.77, "r²SCAN+rVV10": 2.04, "optB88-vdW": 1.8, "RPBE": 2.14}, "in_rev-vdW-DF2": {"bonded": "C to 2 Si and 2 Ti (×2)", "bonds_to_the_slab_Å": {"C1–Si(s)": [2.05, 2.41], "C1–Ti(s)": [2.14, 2.21], "C2–Si(s)": [1.92, 1.95], "C2–Ti(s)": [2.23, 2.47]}, "own_bonds_Å": {"C1–C2": 1.42}, "bader_charge_e": -2.55, "bader_charges_e": {"C1": -1.04, "C2": -1.5}, "work_function_eV": {"clean": 4.68, "with_it": 4.7}, "d_band_centre_of_the_bonded_atoms_when_clean_eV": 1.1, "largest_move_of_a_slab_atom_Å": 0.56, "wavenumbers_cm-1": "265 378 434 476 587 1085", "poses_and_their_eV_above_it_on_the_structures_mesh": [["C to 2 Si and 2 Ti (×2)", 0.0], ["C to 2 Si and 2 Ti (×2)", 0.04], ["C to 1 Si and 2 Ti; C to 2 Si and 3 Ti", 0.13], ["C to 2 Si and 2 Ti (×2)", 0.23], ["C to 1 Si and 3 Ti; C to 1 Si and 2 Ti", 0.39]], "structure_Å": "C1 0.00 0.00 -0.04; C2 -1.40 0.23 0.11; Ti(s) -0.75 0.86 -1.94; Ti(s) 1.95 0.09 -0.92; Si(s) -1.75 -1.52 -0.69; Si(s) 0.69 -1.93 0.12; Ti(s) -3.62 0.11 -0.95; Si(s) -2.13 2.00 0.21"}, "run_times": ["a search for a fragment's poses with the learned potential PET-MAD (74 atoms): 182 s on 16 vCPUs (AMD EPYC).", "relaxations with a learned potential, and not DFT (74 atoms): 4 s on one shared H100.", "rev-vdW-DF2 relaxation of a slab, 6 runs (72 to 74 atoms): 25 to 84 s each on 16 vCPUs (AMD EPYC, Intel Xeon).", "rev-vdW-DF2 single point on a slab, with a search for lower electronic states, 3 runs (72 to 74 atoms): 29 to 286 s each on 16 vCPUs (AMD EPYC).", "r²SCAN+rVV10 single point on a slab, with a search for lower electronic states, 2 runs (72 to 74 atoms): 90 to 161 s each on 16 vCPUs (AMD EPYC).", "optB88-vdW single point on a slab, with a search for lower electronic states, 2 runs (72 to 74 atoms): 30 to 59 s each on 16 vCPUs (AMD EPYC).", "RPBE single point on a slab, with a search for lower electronic states, 2 runs (72 to 74 atoms): 27 to 33 s each on 16 vCPUs (AMD EPYC).", "rev-vdW-DF2 force constants of an adsorbate by finite differences in the DFT code (74 atoms): 160 s on 16 vCPUs (AMD EPYC)."]}